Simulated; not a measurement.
{"formula": "Cs2Sc2USe6", "space_group": "C2/m", "property": "orbital make-up of the electronic states", "method": {"name": "r²SCAN+rVV10, with Löwdin's projections of the states", "program": "our DFT code", "known_error": "In our tests on 61 crystals, our DFT code and VASP agreed within 0.05 eV on a centre and 1 point on a share nine times in ten, but another choice of orbitals often changes a share by 10 to 60% of itself, and typically moves a centre by 0.1 eV, or by 0.3 for an early metal's d and 0.7 for a metal's p."}, "notes": ["Our DFT code projects the states on free atoms' orbitals, made orthogonal by Löwdin's method, and our own script averages over energy, so counts and shares are approximate.", "A shell's centre is the mean energy of the middle 80% of its filled states, over all its element's atoms, and its marks are the means around their 10% and 90% points. Its count includes its share of the bonds, so a formally empty shell has one too.", "Energies are from the valence-band top, and states are counted down to −12 eV, or −17 for Cs 5p, Sc 3d, U 6d and Se 4p. A shell may have gaps between its marks, so its centre is a mean and needn't be a level. Weight in a distant band can pull a mark far out, and the centre too.", "In reality the 5f states of U are much changed by spin–orbit coupling and by correlation, which are left out, so their figures are only a rough guide.", "The shares of the highest filled and the lowest empty state are means over any states that are degenerate with them. Those within 0.3 eV can differ, since a flatter band nearby can outweigh that state.", "The rest of the states lies in shells that aren't named, such as most elements' outer s, or in no orbital, as between the atoms. Most metals' empty p shells aren't projected on, so their neighbours' counts and shares take in part of that weight.", "The empty d shell of Cs isn't projected on, so the other atoms' shares take in part of that weight.", "The d shells of Sc and U are wide enough to take in part of the neighbours' states, so their weight in the filled states can be too high.", "These states are calculated without spin–orbit coupling, which would split Cs 5p and Se 4p.", "The remaining notes are on the crystal's structure and ground state.", "A partly filled 5f shell has several states in r²SCAN, and a calculation can end in one that is up to 0.1 eV per atom above the lowest, with another gap and another ranking of the magnetic orders.", "The ground state's moments on uranium are the spins alone, without the orbital moments that spin–orbit coupling brings. The real moments on uranium, and their order, may be quite different, or they may vanish.", "r²SCAN puts the filled 5f levels of uranium too high and the empty ones too low, so the real gap may be much wider than r²SCAN's.", "With spin–orbit coupling a gap in r²SCAN+rVV10 is usually too narrow, so it needn't be nearer the real one than the gap without.", "r²SCAN+rVV10 can choose the wrong magnetic order, or give one to a crystal that really has none."], "caution": "The crystal's structure or ground state is in some doubt; see the notes after the results.", "structure": {"cell": {"a": 6.964, "b": 12.02, "c": 8.744, "beta": 104.99}, "sites": [["Cs", "4g", 0, 0.166, 0], ["Sc", "4h", 0, 0.3343, 0.5], ["U", "2c", 0, 0, 0.5], ["Se", "4i", 0.2883, 0, 0.3199], ["Se", "8j", 0.2314, 0.1711, 0.6785]], "relaxed_in": "r²SCAN+rVV10", "starting_structure": "a calculated one from the Alexandria database"}, "values": {"filled_shells": {"Cs 5p": {"electrons_per_atom": 6.0, "centre_eV": -9.06, "lower_mark_eV": -9.5, "upper_mark_eV": -8.8}, "Sc 3d": {"electrons_per_atom": 1.6, "centre_eV": null, "lower_mark_eV": null, "upper_mark_eV": -1.7}, "U 6d": {"electrons_per_atom": 2.4, "centre_eV": null, "lower_mark_eV": null, "upper_mark_eV": -2.1}, "U 5f": {"electrons_per_atom": 2.9, "centre_eV": -0.63, "lower_mark_eV": -2.1, "upper_mark_eV": -0.1}, "Se 4p": {"electrons_per_atom": 4.7, "centre_eV": -2.45, "lower_mark_eV": -3.7, "upper_mark_eV": -1.4}}, "shares_within_0.3_eV_of_the_valence_band_top_percent": {"U 5f": 85, "Se 4p": 11, "Sc 3d": 3, "the rest": 1}, "shares_within_0.3_eV_of_the_conduction_band_bottom_percent": {"U 5f": 74, "Se 4p": 12, "Sc 3d": 10, "the rest": 4}, "shares_of_the_highest_filled_state_percent": {"U 5f": 76, "Se 4p": 22, "Sc 3d": 2, "the rest": 1}, "shares_of_the_lowest_empty_state_percent": {"U 5f": 74, "Sc 3d": 16, "Se 4p": 7, "U 6d": 1, "the rest": 3}}, "ground_state": {"method": "r²SCAN+rVV10", "program": "our DFT code", "energy_above_hull_meV_per_atom": 0, "magnetic_order": "antiferromagnetic", "kind_of_order_is_decided_in_this_method": false}, "notes_on_the_results": {"notes": ["Part of Sc 3d lies far down, among the s bands, which pull its lower mark down to −8.1 eV, and can pull its centre too, which comes out at −2.63 eV, so neither is given as a value.", "Part of U 6d lies far down, among the s bands, which pull its lower mark down to −12.6 eV, and can pull its centre too, which comes out at −4.37 eV, so neither is given as a value.", "The highest energy at which Cs 5p holds most of the states is −8.70 eV, and the next band begins 4.35 eV above that.", "The remaining notes are on the crystal's structure and ground state.", "The magnetic order is undecided, since the orders that were compared may have ended in different structures or states.", "The ground state's band edges weren't searched for again with spin–orbit coupling, so its gap with that may be too wide."]}, "run_times": {"this_property": ["Our DFT code, r²SCAN+rVV10 single point with density of states (22 atoms, 60 k-points, 315-point k-mesh for the density of states, spin-polarised): 20 min on 16 vCPUs (Intel Xeon)."]}}